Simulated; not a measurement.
{"formula": "Ca3Cu4Ga2", "space_group": "C2/m", "property": "electric field gradients and quadrupole couplings", "method": {"name": "r²SCAN", "program": "dft", "known_error": "In our tests on 74 crystals, 83 quadrupole couplings of various elements lay typically 10% from the measured ones, and within 25% four times in five, though small ones can be far off."}, "notes": ["The gradients are for atoms at rest. Vzz is the tensor's principal value of largest size. A coupling is the size of eQVzz/h, for the isotope's tabulated quadrupole moment Q (Stone, IAEA, INDC(NDS)-0833, 2021). A site's number counts its element's sites in the structure's order."], "caution": "Some of these results are doubtful; see the notes after them.", "values": {"sites": {"Ca1": {"Vzz_1e21_V_per_m2": -1.84, "asymmetry": 0.26, "isotope": "43Ca", "quadrupole_coupling_size_MHz": 1.81, "highest_NQR_line_MHz": 0.386}, "Ca2": {"Vzz_1e21_V_per_m2": 1.02, "asymmetry": 0.24, "isotope": "43Ca", "quadrupole_coupling_size_MHz": 1.01, "highest_NQR_line_MHz": 0.215}, "Cu1": {"Vzz_1e21_V_per_m2": -2.94, "asymmetry": 0.65, "Vzz_axis": "along b", "isotope": "63Cu", "quadrupole_coupling_size_MHz": 15.6, "highest_NQR_line_MHz": 8.36}, "Cu2": {"Vzz_1e21_V_per_m2": 6.04, "asymmetry": 0.17, "Vzz_axis": "at 87° to its shortest bond (to Ga)", "isotope": "63Cu", "quadrupole_coupling_size_MHz": 32.1, "highest_NQR_line_MHz": 16.1}, "Ga": {"Vzz_1e21_V_per_m2": 6.13, "asymmetry": 0.49, "isotope": "69Ga", "quadrupole_coupling_size_MHz": 25.3, "highest_NQR_line_MHz": 13.2}}}, "structure": {"cell": {"a": 10.494, "b": 4.329, "c": 8.3, "beta": 109.94}, "sites": [["Ca", "2a", 0, 0, 0], ["Ca", "4i", 0.3663, 0, 0.3054], ["Cu", "4i", 0.0994, 0, 0.4288], ["Cu", "4i", 0.2708, 0, 0.9319], ["Ga", "4i", 0.3358, 0, 0.6687]], "relaxed_in": "r²SCAN", "starting_structure": "a calculated one from the Alexandria database"}, "ground_state": {"method": "r²SCAN", "program": "dft", "energy_above_hull_meV_per_atom": 63, "magnetic_order": "none"}, "notes_on_the_results": {"notes": ["By Löwdin's projections, Cu1's d orbitals hold 9.73 electrons, and dxy + dx²−y² − (dxz + dyz)/2 − dz² is +0.03, with z along the axis of Vzz; Cu2's d orbitals hold 9.77 electrons, and dxy + dx²−y² − (dxz + dyz)/2 − dz² is −0.03, with z along the axis of Vzz. These counts move charge from anions to cations, so they compare only between sites with like neighbours, and to about 0.03 electron. A positive imbalance makes Vzz more positive, but uneven p orbitals, which aren't counted, often outweigh it.", "At Ca1, Ca2 and Ga, a coarser mesh of k-points may change the gradient by up to a quarter, or by 0.04 × 10²¹ V/m² where it is small.", "The remaining notes are on the crystal's structure and ground state.", "The crystal lies 63 meV per atom above another structure of this formula, one from OQMD in space group C2/m too but with its atoms arranged differently."]}, "run_times": {"this_property": ["r²SCAN single point with electric field gradients, 2 runs (9 atoms): 25 s (1,200 k-points) and 46 s (2,700 k-points) on 16 vCPUs (AMD EPYC).", "r²SCAN single point (9 atoms, 576 k-points): 32 s on 16 vCPUs (Intel Xeon).", "Together these used 27 vCPU-minutes."]}}